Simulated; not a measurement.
{"formula": "La4P2SeCl", "space_group": "P2/m", "property": "Bader charges", "method": {"name": "r²SCAN+rVV10, with Bader's analysis of the density", "program": "our DFT code", "known_error": "In our tests on over 100 crystals, our DFT code's and VASP's mean charges of an element differed by 0.01 e in the median, and by about 0.3 e at most, in perchlorates, where our DFT code's match a calculation with all the electrons."}, "notes": ["A Bader charge is not an oxidation state: in a salt it's usually smaller, and in an alloy it also counts how the atoms share the space.", "Our own script averages the atoms' charges, and gives any maximum of the density on a bond between two like atoms of a non-metal or metalloid to those atoms.", "Electrons between the atoms, as in an electride, count as an atom's unless the density has a maximum there."], "values": {"mean_charges_e": {"La": 1.55, "P": -1.91, "Se": -1.46, "Cl": -0.93}, "mean_basin_volumes_Å3": {"La": 23.5, "P": 31.3, "Se": 34.0, "Cl": 28.1}}, "structure": {"cell": {"a": 7.323, "b": 4.232, "c": 7.474, "beta": 109.13}, "sites": [["La", "2m", 0.2529, 0, 0.7708], ["La", "2n", 0.2379, 0.5, 0.2254], ["P", "1a", 0, 0, 0], ["P", "1e", 0.5, 0.5, 0], ["Se", "1f", 0, 0.5, 0.5], ["Cl", "1g", 0.5, 0, 0.5]], "relaxed_in": "r²SCAN+rVV10", "starting_structure": "a calculated one from the Alexandria database"}, "ground_state": {"method": "r²SCAN+rVV10", "program": "our DFT code", "energy_above_hull_meV_per_atom": 0, "magnetic_order": "none"}, "run_times": {"this_property": ["Our DFT code, r²SCAN+rVV10 single point with Bader charges (8 atoms, 384 k-points): 20 s on 16 vCPUs (Intel Xeon)."]}}